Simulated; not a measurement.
{"formula": "BiIn2Se4", "space_group": "I4/m", "property": "magnetic ground state among collinear orders", "method": {"name": "r²SCAN+rVV10", "program": "dft", "known_error": "On insulators without a U in our tests, it told rightly whether a magnet has a net moment or is an antiferromagnet in 124 of 135, missed measured ordered moments by 0.4 μB on average, and gave an order to 9 of 22 that really have none. Its competing phases and elements may have used any of our builds. Put on one zero, their energies agreed within 0.13 meV per atom in nine of ten, but about one magnetic run in fifty ended in another state."}, "notes": ["The moments are spins alone, and a site's is that within a sphere whose radius is about 0.4 of its atom's shortest bond.", "The values with spin–orbit coupling rest on a further run, with no atom moved and the spins started along c. All the others leave it out.", "Without spin–orbit coupling, the gap in r²SCAN+rVV10 of a compound of Pb, Bi or Po can be far wider than the real one, as it is in PbTe and Bi₂Te₃.", "With spin–orbit coupling a gap in r²SCAN+rVV10 is usually too narrow, so it needn't be nearer the real one than the gap without."], "caution": "Some of these results are doubtful; see the notes after them.", "values": {"magnetic_order": "antiferromagnetic", "kind_of_order_is_decided_in_this_method": true, "net_moment_μB_per_formula_unit": 0.0, "site_moments_μB": {"Bi": [0.37, -0.37]}, "with_spin_orbit": {"sizes_of_spin_moments_μB": {"Bi": 0.34}}, "without_it_on_the_same_k_points": {"sizes_of_spin_moments_μB": {"Bi": 0.37}}, "list_of_orders": [{"order": "the ground state's order (spins opposed in half of the Bi–Bi pairs at 6.48 Å and none at 6.86 Å)", "energy_meV_per_magnetic_atom": -5.1}, {"order": "spins opposed in half of the Bi–Bi pairs at 6.48 Å and all at 6.86 Å", "energy_meV_per_magnetic_atom": -4.0}, {"order": "spins opposed in all of the Bi–Bi pairs at 6.48 Å and none at 6.86 Å", "energy_meV_per_magnetic_atom": -1.4}, {"order": "parallel spins", "energy_meV_per_magnetic_atom": 0}]}, "structure": {"cell": {"a": 7.779, "c": 6.863}, "sites": [["Bi", "2a", 0, 0, 0], ["In", "4d", 0, 0.5, 0.25], ["Se", "8h", 0.1889, 0.3306, 0]], "relaxed_in": "r²SCAN+rVV10", "starting_structure": "a calculated one from the Alexandria database"}, "ground_state": {"method": "r²SCAN+rVV10", "program": "dft", "energy_above_hull_meV_per_atom": 82}, "notes_on_the_results": {"notes": ["By their coarse meshes of k-points, the list's energies can be several meV off.", "The crystal lies 82 meV per atom above another structure of this formula, one built by analogy with a form of BiGa₂Se₄, in space group P4/nnc.", "Spins are opposed in half of the Bi–Bi pairs at 6.48 Å and in none at 6.86 Å. The spins form alternating (110) layers, 5.5 Å apart. With its spins parallel, the net moment is 1.00 μB per formula unit, which counts the spin outside the spheres too.", "This is the lowest state found from five collinear starts. The list's distances and energies, per Bi, are from rougher runs with fewer k-points, on the structure relaxed from parallel spins. With the full k-points, and relaxed only where that promised a gain, this state lies 5.1 meV per Bi below parallel spins. Relaxing this order promised next to no gain, so its structure is the one to which the parallel start relaxed. The list leaves out the state without moments, which lies at +297."]}}